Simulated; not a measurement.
{"formula": "Ni2MnGa", "space_group": "Fm-3m", "property": "the elastic constants, and the bulk, shear and Young's moduli, in a hybrid", "method": {"name": "small strains in a hybrid, starting from the crystal as relaxed in HSEsol", "program": "dft", "run_in": "HSEsol", "in_general": "The crystal is strained slightly along each independent direction, in the hybrid that relaxed it and its own magnetic order. Each cell's atoms are relaxed on a coarse k-mesh, and r²SCAN's change of stress on a fine one corrects for that, except in a magnetic or correlated insulator, or where a strain nearly closes r²SCAN's gap. The moduli are Hill's means at 0 K. The DFT code relaxes the crystal and each strained cell's atoms, and gives the stresses. Our own scripts combine them and fit the constants."}, "caution": "Some of these results are doubtful; see the notes after them.", "structure": {"cell": {"a": 5.794}, "sites": [["Ni", "8c", 0.25, 0.25, 0.25], ["Mn", "4a", 0, 0, 0], ["Ga", "4b", 0.5, 0.5, 0.5]], "relaxed_in": "HSEsol", "starting_structure": "a calculated one from the Materials Project"}, "values": {"bulk_modulus_in_GPa": null, "shear_modulus_in_GPa": null, "Young's_modulus_in_GPa": null}, "notes_on_the_results": {"notes": ["There are no reliable elastic constants in HSEsol. A strained cell lies 7.9 meV per atom lower than it would if its stress were linear in the strain, so the stresses give no reliable elastic constants. That can happen where a strain lets an open shell's orbitals or spins settle into another state, or where the crystal is near an instability.", "A linear fit to the stresses all the same gives, in GPa, C₁₁ = 47.1, C₁₂ = 213, C₄₄ = 130 (atoms relaxed under strains of about 2%). By those the crystal would be mechanically unstable. These numbers may be far off, and don't count as results."]}, "run_times": {"this_calculation": ["r²SCAN relaxation in a fixed cell for the elastic constants, 3 runs (4 atoms, 18×18×18 k-mesh, spin-polarised): from 16 s (1 step) to 3.0 min (3 steps) on 16 vCPUs (Intel Xeon), summing to 5.9 min.", "HSEsol relaxation in a fixed cell for the elastic constants, 3 runs (4 atoms, 432 k-points, spin-polarised, 1 step): 53 s to 2.0 min each on 16 vCPUs, summing to 4.8 min.", "r²SCAN single point for the elastic constants, 6 runs (4 atoms, spin-polarised): from 16 s (432 k-points) to 56 s (18×18×18 k-mesh) on 4 vCPUs (AMD EPYC), summing to 3.9 min.", "r²SCAN single point for the elastic constants, 2 runs (4 atoms, 18×18×18 k-mesh, spin-polarised): 34 to 45 s each on 16 vCPUs.", "HSEsol single point for the elastic constants, 2 runs (4 atoms, 9×9×9 k-mesh, spin-polarised): 2.8 to 4.6 min each on 16 vCPUs (Intel Xeon).", "Together these used 5.4 vCPU-hours."]}}